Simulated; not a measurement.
{"formula": "AgFeO4", "space_group": "P-1", "property": "lattice thermal conductivity", "of": {"temperature_K": 600}, "method": {"name": "the phonons' Boltzmann equation with three-phonon, four-phonon and isotope scattering but none by electrons or spins, and wave-like tunnelling between branches, on forces from r²SCAN+U", "program": "The DFT code, phono3py 4.13 and FourPhonon 1.3, with our own scripts for the force constants", "known_error": "In our tests near 300 K, some in PBEsol, crystals that were too anharmonic for this method or had imaginary modes came out at 0.3 to 4 times the measured value."}, "notes": ["The crystal is taken as perfectly ordered, and any mixing of its elements on one kind of site, as in a solid solution, would usually lower the conductivity, and greatly if their masses differ widely.", "An element's sites are numbered in the order in which the structure lists them.", "The supercells' electrons are smeared by 0.2 eV, which weakens any anomaly that comes from the Fermi surface.", "Wavevectors q are in the reciprocal axes of the conventional cell.", "The remaining notes are on the crystal's structure and ground state.", "A non-collinear magnetic order, of which none was calculated, may be lower.", "The crystal's O₂ or O₃ groups have unpaired electrons, which r²SCAN+U spreads into a band. The superoxides of K, Rb and Cs are really insulators (Kováčik et al., 2012, arXiv:1206.1423), and this crystal may well be one too.", "r²SCAN+U can choose the wrong magnetic order, or give one to a crystal that really has none."], "caution": "Some of these results are doubtful; see the notes after them.", "structure": {"cell": {"a": 4.746, "b": 5.086, "c": 6.35, "alpha": 84.97, "beta": 68.75, "gamma": 89.14}, "sites": [["Ag", "2i", 0.1767, 0.3724, 0.1474], ["Fe", "2i", 0.4782, 0.234, 0.6049], ["O", "2i", 0.0512, 0.9665, 0.8989], ["O", "2i", 0.2245, 0.524, 0.615], ["O", "2i", 0.3246, 0.0754, 0.4173], ["O", "2i", 0.4479, 0.6971, 0.1345]], "relaxed_in": "r²SCAN+U (U = 2.5 eV on Fe)", "starting_structure": "a calculated one from the Alexandria database"}, "values": {"conductivity_W_per_m_K": null}, "ground_state": {"method": "r²SCAN+U", "program": "dft", "energy_above_hull_meV_per_atom": 173, "magnetic_order": "antiferromagnetic"}, "notes_on_the_results": {"notes": ["The conductivity isn't settled, since the calculation gives its phonons a mean width of 14.3% of their frequencies, which is too wide for the method, whose limit is 8%. That width may be the method's error, since the crystal has stiff bonds, with phonons up to 1229 cm⁻¹, and where such bonds swing, as in a molecular ion, this method can overstate four-phonon scattering. Without four-phonon scattering, whose calculated rates are unsure once they are so high, the mean width would be 3.4%. The fitted force constants give no imaginary phonon.", "The solution itself came to 2.42 W/(m K), as a mean over directions. That and the figures below may be far off, and count as no values. In our tests, crystals that were too anharmonic mostly came out at 0.4 to 0.9 times their measured conductivities, but CuI at 4 times. The force constants were fitted to the forces in 70 randomly displaced supercells, without the long-range forces of Born charges, which need a gap.", "By direction, the solution came to 1.99 W/(m K) along a, 2.74 along b and 2.42 along c, and its principal values are 1.39, 2.28 and 3.59. The lowest lies 43° from c.", "The forces are those of the antiferromagnetic state that was calculated, at 0 K. Heat that the spins carry is left out, and so is their scattering of phonons. That scattering would lower the lattice's part, above all where the spins are disordered. In r²SCAN+U the crystal has no gap, or one of under 0.1 eV. Heat that electrons carry, which is most of a good metal's, is left out, and so is their scattering of phonons. In our test, InAs, InSb and black phosphorus, whose calculated gaps are under 0.1 eV, came within 13% of their measured conductivities. Cu, TiC and θ-TaN came within 15% of the lattice's part in published calculations that have that scattering, but W was 4 times as high. Al was about 2 to 3.5 times as high as published even without it. TiN, HfN, TaC and NbC, which were checked for their high values, were 4 to 9 times as high as published lattice parts.", "The heat capacity is 3.25 MJ/(m³ K). In displacements as large as classical thermal motion's, the cubic forces are 25% of the harmonic ones. The strongest bonds set that figure, which says little of a loosely held atom. Over all the modes, most of which carry little heat, the phonons' widths are on average 14.3% of their frequencies, and would be 3.4% without four-phonon scattering. Four-phonon collisions make 29% of the scattering of those that carry the heat.", "Half of the heat is carried by phonons below 52 cm⁻¹, and nine tenths below 144, in a spectrum that reaches 1229 and whose widest gap runs from 660 to 1228. Half is carried by free paths of over 14 nm, in modes that hold 0.68% of the heat capacity. Half is carried by phonons that are faster than 2.8 km/s, and half by those that live longer than 4.5 ps. These medians follow whichever modes still carry the heat, so more scattering can raise them. Those figures are of the mean over directions. In the worst one, half of the heat is carried by modes that hold 0.42% of the heat capacity, and the carriers' velocities have a median component that way of 1.6 km/s, and their lifetimes a median of 4.5 ps. In the best, those are 0.35%, 2.5 km/s and 4.5 ps.", "By frequency, in steps of 50 cm⁻¹ from zero, the shares of the heat are 47, 36, 8, 2, 2 and 2%, with 4% above 300. By branch, counted from the lowest at each wavevector, the first 6 carry 27, 31, 23, 3, 2 and 2%, and the other 30 together 12%.", "These are the 8 modes with the largest shares of the heat on this mesh of 693 wavevectors, each with its number of equivalent wavevectors, its frequency, speed and lifetime, and their joint share: branch 3 at q = (0, 0, 1/7), ×2, 45 cm⁻¹, 6.2 km/s, 11 ps, 3.7%; branch 3 at q = (0, 1/9, 0), ×2, 43 cm⁻¹, 6.2 km/s, 9.3 ps, 3.0%; branch 3 at q = (1/11, 0, 0), ×2, 36 cm⁻¹, 5.8 km/s, 11 ps, 2.7%; branch 3 at q = (1/11, 0, 1/7), ×2, 37 cm⁻¹, 4.9 km/s, 10 ps, 2.1%; branch 2 at q = (0, 0, 1/7), ×2, 22 cm⁻¹, 3.2 km/s, 20 ps, 1.7%; branch 2 at q = (1/11, 0, 0), ×2, 21 cm⁻¹, 3.5 km/s, 19 ps, 1.7%; branch 2 at q = (1/11, 1/9, 0), ×2, 33 cm⁻¹, 4.2 km/s, 13 ps, 1.5%; branch 3 at q = (1/11, 1/9, 1/7), ×2, 68 cm⁻¹, 6.2 km/s, 5.0 ps, 1.4%. The modes nearest Γ also stand for the longer waves that the mesh misses, so their shares, and those of the lowest frequencies, depend on the mesh. The four-phonon rates are sampled at random, so the lifetime and share of a mode that is scattered mostly that way can be far off.", "It would be 53% higher without four-phonon scattering, the same with one isotope of each element, and the same by relaxation times. Tunnelling between modes gives 23% of it, or 0.55 W/(m K), which is left out of the shares of the heat above. Our own correction for the longest sound waves, which phono3py's mesh samples poorly, gives 11% of the conductivity. In grains of 100 nm, whose walls scatter every phonon, it is 2.08 W/(m K), or 86% as much. That includes 0.55 W/(m K) of tunnelling, which was calculated again with the walls' scattering added to the modes' widths. Of the heat in those grains, tunnelling aside, half is carried below 59 cm⁻¹ and nine tenths below 181, and the lowest three branches carry 77%. With tunnelling, the conductivity within such a grain is 1.71 W/(m K) along a, 2.37 along b and 2.05 along c. Tunnelling isn't calculated again for the mean values without four-phonon scattering and with one isotope of each element, but is held at 0.55 W/(m K).", "By the fitted force constants, the lowest optical mode at Γ is 100 cm⁻¹, with 93% of its kinetic energy on Ag; and the lowest mode of the waves that double the cell, at q = (0, 0, 1/2), is 58 cm⁻¹, with 40% of its kinetic energy on Fe, 32% on Ag and 28% on O (11% on O3 and 10% on O2). A mode can be low because its atoms are heavy, so these shares needn't show which atom is held most loosely.", "At 600 K its phonons are strongly damped. Heat then also shifts their frequencies, which is left out, and can change the value by a third or more. The widths and the four-phonon share may be too high, and the conductivity too low, since the crystal has stiff bonds, with phonons up to 1229 cm⁻¹, and where such bonds swing, as in a molecular ion, this method can overstate four-phonon scattering.", "A separate calculation of its harmonic spectrum, by frozen waves, found no imaginary mode at its own wavevectors.", "The remaining notes are on the crystal's structure and ground state.", "The crystal holds O₂ or O₃ units that are hardly reduced. They gain from oxygen's fitted energy without having reacted, so it looks more stable than it is."]}, "run_times": {"this_property": ["Drawing of randomly displaced supercells: 2 s on 4 vCPUs (AMD EPYC).", "r²SCAN+U single point, 74 runs (spin-polarised): from 71 s (72 atoms, 24 k-points) to 52 min (120 atoms, 48 k-points) on 16 vCPUs, summing to 6.4 h.", "phono3py and FourPhonon, phonon Boltzmann transport with three-phonon scattering and randomly sampled four-phonon processes, after a fit of force constants to given forces (12 atoms, 693 three-phonon q-points): 9.8 min on 16 vCPUs (Intel Xeon).", "Together these used 105 vCPU-hours."]}}